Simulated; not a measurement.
{"formula": "Pd2Zn", "space_group": "Pnma", "property": "Seebeck coefficient against doping and temperature", "of": {"carriers": "electrons"}, "method": {"name": "Boltzmann equation at a constant relaxation time, on HSE06's bands with spin–orbit coupling, as our own script fitted them to its levels and r²SCAN's", "program": "The DFT code and BoltzTraP2 26.3.1", "known_error": "In our tests on five undoped semimetals at 300 K, it had the wrong sign in two, and missed the measured coefficients by 8 to 79 μV/K, while it gave another, Fe₂VAl, a false gap of about 1 eV. In later tests with the DFT code on ScAs and WSi₂, whose bands overlap by over 1 eV, it had the right signs, and missed their small coefficients by up to 7 μV/K. Our only test on a doped crystal whose bands overlap by over 0.1 eV in r²SCAN was Cu₃SbSe₄, which is really a semiconductor, and there it missed measured coefficients by up to 370 μV/K."}, "notes": ["Each mass is that of one parabolic band with as many electrons and the same conductivity or Seebeck coefficient. Those are of the electrons alone, and count the undoped crystal's own among them.", "The values without an axis are for grains of all orientations side by side.", "While one sign of carrier conducts, the coefficient depends on how the relaxation time changes with energy, and not on its length. The second set of values has scattering in proportion to the density of states, which in doped crystals missed measurements by more, nearly always falling short, and sometimes had the wrong sign. Among undoped semimetals it had the measured sign in CoSi, NbP, NbAs, TaAs and ScAs, but on r²SCAN's bands not in Fe₂VAl.", "Doping only moves the Fermi level in the static crystal's bands, which is crude at 10²¹ per cm³. Phonon drag and polarons are left out, and whether the crystal can be so doped or so heated isn't calculated."], "caution": "Some of these results are doubtful; see the notes after them.", "values": {"seebeck_coefficient_microvolt_per_K": null}, "structure": {"cell": {"a": 5.349, "b": 4.151, "c": 7.742}, "sites": [["Pd", "4c", 0.0403, 0.25, 0.2233], ["Pd", "4c", 0.1717, 0.25, 0.5692], ["Zn", "4c", 0.1849, 0.25, 0.9006]], "relaxed_in": "r²SCAN", "starting_structure": "a calculated one from the Materials Project"}, "ground_state": {"method": "r²SCAN", "program": "dft", "energy_above_hull_meV_per_atom": 0, "magnetic_order": "none"}, "notes_on_the_results": {"notes": ["The interpolation misses further points by about 23 meV and puts a band edge 50 meV beyond every calculated level, which is more than our check allows. So the figures are only a guide, and aren't counted as this crystal's values.", "The bands are r²SCAN's, corrected by a fit to HSE06's own levels at 64 k-points. Near the edges the fit misses a point that is left out of it by about 18 meV, on average.", "The bands have an overlap of 1.74 eV, against an overlap of 1.36 eV in r²SCAN with spin–orbit coupling. A narrow gap or an overlap can change much with the method, and these results with it. HSE06 was made self-consistent on a thin k-mesh, which can widen a narrow gap by about 0.05 eV.", "Within 0.3 eV of their bottom, the conduction bands have minima at a point near k = (0.21, 0.36, 0) (4 valleys) and at a point near k = (0.01, 0.49, 0) (one valley, 0.16 eV higher). Here k is in the reciprocal axes of the conventional cell. Valleys with a barrier of under 15 meV between them count as one.", "BoltzTraP2 interpolated the bands from 815 k-points that symmetry leaves distinct, and misses further points in and around the overlap by about 23 meV.", "If the real crystal has a gap, even HSE06 may leave it too narrow or closed, since the structure was relaxed without one, which can move the bonds that set it.", "The undoped crystal's own electrons and holes change the coefficient by 10 μV/K or more up to 10²¹ per cm³ at 300 K, up to 10²¹ at 600 K and up to 10²¹ at 900 K, and the second set's often at heavier doping and lower temperature too. Those values hang on the overlap, and on giving electrons and holes the same relaxation time.", "The undoped values hang on the overlap, and the coefficient above all on the assumption that electrons and holes have the same relaxation time. At 300 K the two sets disagree even in its sign, so the bands alone don't settle it.", "The highest power factor is sought among the dopings of 10¹⁷ to 10²¹ per cm³ that give the coefficient the carriers' own sign, and leave the Fermi level within 0.5 eV of the overlap. At 300, 600 and 900 K it is still rising at one of those limits. At 300, 600 and 900 K its coefficient is under 100 μV/K in size, so the carriers' own conduction of heat would leave a poor thermoelectric.", "The remaining notes are on the crystal's structure and ground state.", "Learned potentials relaxed some other structures of this formula and put them higher, and DFT didn't calculate them, so one may still be lower."]}, "run_times": {"this_property": ["r²SCAN+SOC single point with band energies, 19 runs (12 atoms, 320 k-points): from 31 s (bands at 8 k-points) to 60 s (bands at 74 k-points) on 16 vCPUs (AMD EPYC), summing to 15 min.", "Gaussian-process model of a hybrid's correction to the bands, 5 runs: 1 to 2 s each on 4 vCPUs (AMD EPYC), summing to 6 s.", "HSE06+SOC single point with band energies, 5 runs (12 atoms, 24 k-points, light settings): from 9.1 min (bands at 9 k-points) to 12 min (bands at 12 k-points) on 16 vCPUs (AMD EPYC), summing to 51 min.", "BoltzTraP2, band interpolation and Boltzmann transport (12 atoms, 25 bands, 815 irreducible k-points): 29 s on 4 vCPUs (AMD EPYC).", "BoltzTraP2, band interpolation and search for valleys (12 atoms, 25 bands, 815 irreducible k-points): 20 s on 4 vCPUs (AMD EPYC).", "Together these used 18 vCPU-hours."]}}